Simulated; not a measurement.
{"material": "amorphous SiO₂/largely crystalline HfO₂ with an oxide layer of 50% Lu and 50% P", "family": "dipole layers between amorphous silica and largely crystalline hafnia", "design": {"dopant": "P", "codopant": "Lu", "share": 50}, "added_cations_1e14_per_cm2": {"Lu": 3.63, "P": 3.63}, "method": "Learned potentials made this structure. NEP89 quenched the two films, and PET-MAD relaxed them, and then, with every mass set to 25 u, melted the middle of the stack at 5000 K, held it at 3200 K for 4.5 ps, cooled it to 1400 K in 9 ps and then to 100 K, and relaxed it. r²SCAN at 500 eV (PAW, Γ point, dipole correction) then relaxed it for up to 12 steps, towards 0.12 eV/Å. Atoms tagged 0 stayed where the potentials put them, and those tagged 2 moved as one body. The undoped stacks' and crystalline oxides' values were calculated beforehand in the DFT code, with the same PAW files. A threshold shift is the vacuum step of a blank, which is the same stack with a layer of HfO₂, less this stack's. In trials with P alone, no chain of bonds joined the silica to the hafnia in 3 of 16 cells. The shift of such a cell is that of two separate faces with the oxide between them, and not of a bonded gate stack.", "check_against_measurements": "This method missed its check: for six elements, differences between mean shifts were 0.32 V off, where 0.25 was allowed and predicting no change gives 0.44. That supports a large change's direction, and not its size. The other quantities are unchecked. No measured shift was compared for Lu. No measured shift was compared for P.", "limits": "There is no silicon channel, gate metal or fixed charge, and the layer was put at the interface by hand. The potentials have no explicit long-range electrostatics. PET-MAD's energies favour large dipoles more than r²SCAN's do, so it probably exaggerates differences between layers. The slab's free faces can set its gap. The melt's height is fixed by an assumed volume for each oxide, which the added thickness mostly repeats.", "note": "This is one small glass. Its step scatters from glass to glass by 0.6 to 1.2 V, depending on the layer, so only the mean of many is a prediction. A state's shares are as the DFT code divides it among the atoms, and another division would give other shares.", "zero_of_the_shifts": "The blank only adds HfO₂ to HfO₂, which should shift nothing, yet its vacuum step lies 0.26 ± 0.05 V from that of the stack with no layer, for an unknown cause. So the zero of these shifts is unsure by about that much, and those from the blank were mostly more negative than the measured ones.", "threshold_shift_of_all_cells_V": {"mean": -0.295, "standard_error": 0.094, "cells": 126, "mean_from_the_stack_with_no_layer": -0.034}, "r2SCAN": {"vacuum_step_hafnia_less_silica_eV": -0.489, "slab_gap_eV": 4.048, "highest_filled_state_shares": {"O": 0.96, "Si": 0.0, "Hf": 0.04, "P": 0.0, "Lu": 0.0}, "lowest_empty_state_shares": {"O": 0.56, "Si": 0.08, "Hf": 0.31, "P": 0.01, "Lu": 0.04}, "threshold_shift_V": -1.103, "largest_force_left_eV_per_angstrom": 0.318, "dopants": {"Lu": {"effective_coordination_number": 5.28, "oxygen_bond_angstrom": 2.214, "share_of_its_oxygens_on_Si": 0.19, "share_of_its_oxygens_on_Hf": 0.52}, "P": {"effective_coordination_number": 3.97, "oxygen_bond_angstrom": 1.54, "share_of_its_oxygens_on_Si": 0.0, "share_of_its_oxygens_on_Hf": 0.56}}, "Si_O_Si_bridges": 47, "oxygens_on_one_Si": 2, "O_O_bonds": 0}, "structure_from_the_learned_potentials": {"cell_angstrom": [10.5, 10.5, 30.0], "elements": "O O O Si O Si O Si O O O Si Si O Si O Si O O Si O O O Si Si O O O Si Si O Si O Si O Si O Si O Si O O Si O Si O O O O Si O O O O O O O O O O Si O Si O Si O O O O O Si O O O O O Hf O Hf Hf Hf Hf O O O O Hf O O Hf O O Hf O O Hf O O Hf O O O Hf O O O O Hf O Hf Hf O O O Hf O Hf O Hf O Hf O O Hf O O O O O O O O O O Hf Hf O Hf O Hf O O Hf O O O O O O P Lu Lu O O O O Lu P P O P O Lu O O O O O", "tags": "000101100101110000010110110111000110101010011011010010101100001101010001111121112211212122222212221121112121221222111212111222212112112122122112111111111111111111111111", "positions_angstrom": [[5.747, 2.725, 7.766], [1.735, 3.892, 5.798], [0.318, 4.396, 7.944], [6.277, 3.037, 9.232], [6.294, 5.914, 7.626], [4.929, 3.728, 11.744], [1.946, 4.508, 10.243], [0.259, 4.372, 6.317], [9.318, 0.576, 5.536], [8.537, 5.244, 12.406], [5.131, 6.697, 5.531], [9.78, 9.05, 11.615], [0.702, 5.071, 9.349], [10.05, 2.871, 12.093], [8.843, 1.992, 6.196], [10.344, 5.91, 5.914], [7.461, 5.685, 8.728], [9.013, 8.357, 6.176], [1.593, 8.544, 7.9], [6.669, 8.866, 11.22], [6.5, 4.325, 5.575], [5.641, 8.722, 9.957], [10.074, 0.031, 12.299], [5.953, 2.95, 6.177], [1.463, 8.152, 9.461], [6.57, 7.487, 12.251], [3.918, 0.04, 8.763], [9.86, 4.806, 10.241], [9.938, 4.453, 11.794], [4.231, 8.93, 9.139], [9.634, 3.344, 5.706], [9.035, 6.769, 6.378], [1.346, 0.962, 8.568], [2.317, 5.006, 11.785], [5.511, 2.331, 12.31], [6.416, 5.857, 5.997], [0.363, 8.866, 10.408], [2.049, 9.017, 6.417], [6.611, 1.653, 10.015], [10.226, 0.905, 8.599], [7.294, 6.315, 10.202], [4.352, 7.884, 7.869], [3.193, 3.701, 6.526], [0.997, 6.63, 9.309], [7.142, 5.975, 11.767], [0.735, 9.336, 5.56], [2.962, 8.435, 10.036], [5.877, 5.039, 12.218], [9.304, 1.963, 7.765], [6.519, 1.274, 11.61], [8.743, 6.346, 7.951], [9.842, 10.011, 7.872], [0.785, 5.041, 12.498], [4.4, 3.028, 5.613], [8.26, 9.023, 10.925], [3.531, 5.275, 7.007], [5.115, 3.759, 10.128], [3.406, 3.84, 12.244], [7.236, 1.981, 5.861], [2.794, 10.474, 6.525], [9.833, 9.723, 6.272], [7.792, 6.409, 5.423], [9.49, 1.402, 11.669], [7.98, 1.536, 12.192], [3.943, 6.858, 6.633], [9.706, 1.183, 10.09], [7.516, 4.09, 9.045], [9.843, 7.982, 12.803], [2.828, 7.73, 5.82], [3.059, 2.506, 7.648], [2.815, 0.906, 7.878], [6.138, 10.232, 11.919], [3.604, 0.563, 17.78], [5.956, 8.394, 15.211], [1.416, 9.169, 14.178], [5.237, 5.816, 20.195], [0.458, 5.642, 24.147], [0.684, 3.392, 17.477], [7.954, 4.835, 18.142], [0.486, 2.896, 19.704], [2.209, 8.307, 23.042], [7.457, 5.643, 24.147], [2.126, 3.2, 20.815], [9.335, 5.294, 16.899], [7.458, 6.895, 22.563], [5.802, 8.189, 20.905], [9.207, 8.306, 23.045], [8.481, 2.871, 18.533], [7.455, 4.171, 22.759], [5.704, 3.055, 23.049], [0.456, 9.422, 22.759], [9.206, 4.495, 24.574], [7.458, 0.391, 24.153], [7.455, 1.644, 22.571], [4.155, 8.19, 18.473], [0.457, 0.39, 24.153], [5.712, 9.744, 24.575], [2.207, 4.493, 24.577], [1.6, 0.102, 17.289], [2.63, 5.837, 19.987], [7.46, 9.424, 22.756], [7.631, 4.716, 20.139], [7.966, 1.023, 17.645], [8.164, 7.14, 15.139], [5.702, 1.687, 24.526], [6.411, 1.68, 18.97], [2.205, 6.935, 24.515], [0.702, 6.691, 20.437], [5.707, 6.938, 24.517], [3.956, 5.643, 24.145], [4.883, 2.037, 17.621], [3.954, 4.17, 22.757], [9.205, 9.742, 24.577], [9.209, 1.685, 24.526], [10.187, 8.415, 14.779], [9.231, 7.715, 20.586], [7.105, 6.687, 20.53], [2.204, 1.683, 24.528], [9.18, 8.431, 18.447], [5.704, 4.497, 24.571], [3.893, 4.212, 20.343], [5.581, 3.179, 20.986], [0.298, 6.653, 15.386], [2.205, 3.052, 23.052], [0.457, 6.894, 22.562], [3.957, 6.895, 22.562], [2.21, 9.741, 24.572], [0.016, 9.308, 16.801], [9.209, 6.936, 24.519], [7.794, 6.865, 18.633], [0.158, 4.949, 19.452], [0.457, 1.643, 22.57], [2.114, 8.148, 20.904], [0.875, 1.098, 18.789], [9.205, 3.055, 23.051], [3.943, 7.473, 20.236], [3.954, 1.644, 22.57], [5.71, 8.307, 23.043], [9.39, 2.756, 20.938], [3.959, 0.39, 24.152], [3.962, 9.423, 22.759], [8.675, 10.259, 18.945], [7.432, 2.686, 20.423], [0.457, 4.17, 22.76], [3.088, 9.651, 15.86], [6.225, 0.601, 16.758], [3.843, 8.979, 13.482], [7.612, 8.81, 16.996], [5.185, 5.376, 14.962], [2.836, 8.767, 14.593], [9.191, 5.236, 14.783], [4.927, 9.354, 16.975], [7.356, 4.092, 15.067], [9.411, 1.797, 16.384], [0.466, 7.412, 18.547], [0.1, 3.605, 15.081], [0.813, 5.671, 17.304], [7.454, 8.474, 15.477], [5.962, 4.3, 15.673], [1.319, 1.535, 15.944], [0.216, 2.596, 16.208], [3.913, 3.45, 18.577], [4.543, 6.894, 13.552], [8.32, 9.5, 14.736], [3.099, 6.339, 12.117], [3.02, 7.308, 15.053], [5.146, 2.997, 15.818], [6.232, 4.676, 17.192]]}, "structure_after_r2SCAN": {"cell_angstrom": [10.5, 10.5, 30.0], "elements": "O O O Si O Si O Si O O O Si Si O Si O Si O O Si O O O Si Si O O O Si Si O Si O Si O Si O Si O Si O O Si O Si O O O O Si O O O O O O O O O O Si O Si O Si O O O O O Si O O O O O Hf O Hf Hf Hf Hf O O O O Hf O O Hf O O Hf O O Hf O O Hf O O O Hf O O O O Hf O Hf Hf O O O Hf O Hf O Hf O Hf O O Hf O O O O O O O O O O Hf Hf O Hf O Hf O O Hf O O O O O O P Lu Lu O O O O Lu P P O P O Lu O O O O O", "tags": "000101100101110000010110110111000110101010011011010010101100001101010001111121112211212122222212221121112121221222111212111222212112112122122112111111111111111111111111", "positions_angstrom": [[5.747, 2.725, 7.766], [1.735, 3.892, 5.798], [0.318, 4.396, 7.944], [6.255, 3.057, 9.233], [6.294, 5.914, 7.626], [4.907, 3.77, 11.719], [2.031, 4.719, 10.182], [0.259, 4.372, 6.317], [9.318, 0.576, 5.536], [8.592, 5.397, 12.318], [5.131, 6.697, 5.531], [9.727, 9.097, 11.59], [0.687, 5.113, 9.345], [10.116, 2.923, 12.154], [8.843, 1.992, 6.196], [10.344, 5.91, 5.914], [7.461, 5.685, 8.728], [9.013, 8.357, 6.176], [1.593, 8.544, 7.9], [6.71, 8.892, 11.142], [6.5, 4.325, 5.575], [5.617, 8.757, 9.947], [9.876, 0.092, 12.298], [5.953, 2.95, 6.177], [1.423, 8.177, 9.468], [6.562, 7.55, 12.2], [3.918, 0.04, 8.763], [9.899, 4.718, 10.246], [9.969, 4.508, 11.833], [4.209, 8.934, 9.128], [9.634, 3.344, 5.706], [9.035, 6.769, 6.378], [1.346, 0.962, 8.568], [2.354, 5.189, 11.752], [5.397, 2.319, 12.254], [6.416, 5.857, 5.997], [0.391, 8.95, 10.458], [2.049, 9.017, 6.417], [6.556, 1.646, 9.971], [10.226, 0.905, 8.599], [7.252, 6.34, 10.179], [4.352, 7.884, 7.869], [3.193, 3.701, 6.526], [0.81, 6.707, 9.309], [7.115, 5.998, 11.758], [0.735, 9.336, 5.56], [2.942, 8.414, 10.015], [5.926, 4.996, 12.163], [9.304, 1.963, 7.765], [6.489, 1.336, 11.581], [8.743, 6.346, 7.951], [9.842, 10.011, 7.872], [0.819, 5.199, 12.41], [4.4, 3.028, 5.613], [8.283, 8.995, 10.778], [3.531, 5.275, 7.007], [5.08, 3.779, 10.093], [3.398, 3.999, 12.208], [7.236, 1.981, 5.861], [2.794, 10.474, 6.525], [9.833, 9.723, 6.272], [7.792, 6.409, 5.423], [9.453, 1.524, 11.654], [7.934, 1.796, 12.09], [3.943, 6.858, 6.633], [9.741, 1.234, 10.094], [7.516, 4.09, 9.045], [9.721, 8.132, 12.872], [2.828, 7.73, 5.82], [3.059, 2.506, 7.648], [2.815, 0.906, 7.878], [6.28, 10.261, 11.893], [3.404, 1.492, 17.467], [5.894, 9.355, 14.881], [1.318, 9.972, 13.851], [4.624, 6.728, 19.828], [-0.105, 6.571, 23.826], [0.353, 4.327, 17.304], [7.981, 5.776, 18.024], [-0.091, 3.733, 19.417], [1.646, 9.235, 22.722], [6.893, 6.571, 23.826], [1.578, 4.193, 20.451], [9.178, 6.241, 16.609], [6.895, 7.824, 22.243], [5.213, 9.08, 20.552], [8.644, 9.234, 22.725], [8.257, 3.738, 18.315], [6.892, 5.1, 22.439], [5.141, 3.984, 22.728], [-0.107, 10.35, 22.439], [8.642, 5.423, 24.254], [6.895, 1.319, 23.832], [6.892, 2.573, 22.251], [3.553, 9.239, 18.095], [-0.106, 1.318, 23.833], [5.148, 10.672, 24.254], [1.644, 5.421, 24.256], [1.428, 1.108, 17.106], [2.03, 6.759, 19.356], [6.896, 10.352, 22.435], [7.054, 5.604, 19.86], [7.665, 1.944, 17.327], [8.154, 8.181, 15.153], [5.139, 2.616, 24.205], [6.062, 2.697, 18.535], [1.642, 7.864, 24.194], [0.16, 7.579, 20.19], [5.144, 7.866, 24.196], [3.392, 6.571, 23.824], [4.627, 3.009, 17.147], [3.39, 5.098, 22.436], [8.642, 10.67, 24.257], [8.645, 2.614, 24.205], [10.137, 9.388, 14.708], [8.77, 8.727, 20.385], [6.474, 7.524, 20.221], [1.641, 2.611, 24.207], [8.716, 9.382, 18.394], [5.141, 5.426, 24.25], [3.369, 5.071, 19.9], [5.007, 4.059, 20.635], [0.334, 7.659, 15.34], [1.642, 3.981, 22.731], [-0.107, 7.823, 22.241], [3.394, 7.824, 22.241], [1.646, 10.669, 24.252], [-0.036, 10.305, 16.514], [8.646, 7.864, 24.198], [7.37, 7.796, 18.437], [-0.562, 5.867, 19.214], [-0.106, 2.571, 22.249], [1.58, 9.007, 20.588], [0.554, 1.995, 18.567], [8.642, 3.983, 22.73], [3.374, 8.403, 19.818], [3.391, 2.572, 22.249], [5.146, 9.235, 22.722], [8.835, 3.69, 20.685], [3.396, 1.318, 23.832], [3.398, 10.351, 22.438], [8.343, 11.29, 18.742], [6.9, 3.6, 20.124], [-0.106, 5.098, 22.439], [3.084, 10.952, 15.214], [5.932, 1.528, 16.381], [3.654, 9.725, 12.947], [7.348, 9.883, 16.811], [5.046, 6.433, 14.941], [2.8, 9.808, 14.203], [9.201, 6.356, 14.476], [4.623, 10.249, 16.569], [7.248, 5.298, 14.647], [9.166, 2.715, 16.132], [-0.073, 8.36, 18.333], [-0.132, 4.539, 14.857], [0.653, 6.638, 17.203], [7.351, 9.483, 15.288], [5.939, 5.31, 15.425], [1.107, 2.536, 15.765], [-0.045, 3.55, 15.992], [3.553, 4.376, 18.126], [4.373, 7.664, 13.389], [8.253, 10.49, 14.571], [3.079, 6.548, 12.144], [3.139, 8.506, 14.994], [5.136, 3.983, 15.394], [6.288, 5.449, 16.952]]}, "run_times": ["melt and quench of 2 cells with the learned potential PET-MAD, 64 runs (168 atoms): 2,691 to 5,800 s each on 4 vCPUs (AMD EPYC, Intel Xeon).", "r²SCAN relaxation, 128 runs (168 atoms): 142 to 1,393 s each on 16 vCPUs (AMD EPYC, Intel Xeon).", "HSE06 single point, 4 runs (168 atoms): 432 to 876 s each on 16 vCPUs (AMD EPYC, Intel Xeon)."]}